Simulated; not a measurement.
{"material": "amorphous La₀.₅Si₀.₅O₁.₀₇N₀.₄₆ on GaN", "family": "amorphous insulators on GaN and silicon carbide", "design": {"channel": "GaN", "host": "La", "guest": "Si", "share": 0.5, "nitrogen": 0.3}, "what": "one periodic stack of amorphous La₀.₅Si₀.₅O₁.₀₇N₀.₄₆ and GaN(0001), with two interfaces", "formula": "Ga120La22H18N142O53Si22", "method": "Quenched from the melt with the learned potential PET-MAD, and partly relaxed in r²SCAN with the channel's inner planes held. The barriers use this stack's line-up, HSE06 edges for the channel, and dielectric-dependent PBE0 edges for the vibrating glass. The channel is two mirrored halves, whose backs are capped with hydrogen and face each other across a gap.", "check_against_measurements": {"summary": "Barriers for holes were compared with 18 photoemission values from three groups, mostly of simple oxides on GaN. A change of insulator within one group's values was 0.63 eV off, against 1.03 eV for predicting no change, but among the metal oxides alone it was hardly better than predicting no change. Barriers for electrons failed the same check (1.6 eV off, no better than no change), and oxynitrides, the interface's own dipole and the other properties are unchecked.", "properties": {"barrier for holes": {"bar": "missed, with an error in a change of 0.63 eV, where 0.5 was allowed and predicting no change gives 1.03", "least_change_taken_as_resolved": "0.65 eV"}}, "failed": {"barrier for electrons": "an error in a change of 1.63 eV, against a bar of 0.50 and 1.60 for predicting no change"}}, "known_limit": "Against 12 measured cases on GaN and SiC, ten of this method's conduction edges were within about 0.8 eV, as often high as low. MgO's was about 3 eV too low, and that of an oxide of Al and Ti 1.5 eV too high. So a change in the barrier for electrons between insulators was no better than predicting none.", "caveats": ["By our own rule, a cell is partly crystallised if its cations' strongest Bragg peak is over half a perfect crystal's. Glassy ones have 0.15 to 0.4 of it, and some lie between.", "The hybrid's gaps of these glasses can miss those of real films by about 2 eV either way. Silica's is 9.9 eV against a measured 8.9 (Afanas'ev and Stesmans, 2000), and MgO's barriers on GaN are 2.3 eV for holes and 0.1 for electrons, against a measured 1.2 and 2.8 (Supardan and colleagues, 2019)."], "against_photoemission": "This very pair wasn't compared. In the check's La₂O₃ on GaN, the barrier for holes is 0.97 eV below one group's measured value. In the check's SiO₂ on GaN, the barrier for holes is within 0.1 eV of the median of 2 series of measurements (whose values span 1.2 eV). Nitrogen moves the valence edge, and this design may miss by another amount.", "quench_ps": 13.8, "partly_crystallised": false, "strongest_bragg_peak_of_the_cations": 0.225, "barriers_ev": {"electrons": 1.344, "holes": 0.469}, "r2scan_gap_at_one_k_point_ev": 1.852, "largest_force_left_ev_angstrom": 0.203, "structure_from_learned_potential": {"lattice_angstrom": [[9.567, 5.524, 0.0], [-9.567, 5.524, 0.0], [0.0, 0.0, 46.984]], "sites_fractional": [["Ga", 0.9936, 0.5017, 0.5943], ["Ga", 0.1647, 0.8297, 0.5996], ["Ga", 0.0102, 0.0019, 0.5962], ["Ga", 0.166, 0.3351, 0.5901], ["Ga", 0.3326, 0.6666, 0.5991], ["Ga", 0.3391, 0.1758, 0.599], ["Ga", 0.5013, 0.5018, 0.5953], ["Ga", 0.6648, 0.8354, 0.5964], ["Ga", 0.4968, 0.0014, 0.5975], ["Ga", 0.6648, 0.3371, 0.5978], ["Ga", 0.8334, 0.6733, 0.5943], ["Ga", 0.828, 0.1605, 0.601], ["N", 0.1669, 0.6651, 0.5839], ["N", 0.3296, 0.0013, 0.5852], ["N", 0.172, 0.172, 0.5827], ["N", 0.3335, 0.5024, 0.5831], ["N", 0.4966, 0.8333, 0.5838], ["N", 0.502, 0.337, 0.5821], ["N", 0.665, 0.6711, 0.5828], ["N", 0.8376, 0.0001, 0.5844], ["N", 0.6663, 0.1692, 0.5847], ["N", 0.8284, 0.5019, 0.5817], ["N", 0.0044, 0.8336, 0.5826], ["N", 0.9945, 0.3303, 0.5851], ["Ga", 0.1677, 0.6678, 0.5422], ["Ga", 0.3326, 0.0, 0.5429], ["Ga", 0.168, 0.1658, 0.541], ["Ga", 0.335, 0.5022, 0.541], ["Ga", 0.4993, 0.8335, 0.5421], ["Ga", 0.5004, 0.3331, 0.5415], ["Ga", 0.6666, 0.6676, 0.5413], ["Ga", 0.834, 0.0002, 0.5425], ["Ga", 0.6665, 0.1673, 0.5427], ["Ga", 0.8314, 0.4996, 0.541], ["Ga", 0.0015, 0.8332, 0.5415], ["Ga", 0.997, 0.332, 0.5415], ["N", 0.0, 0.5, 0.5283], ["N", 0.1667, 0.8333, 0.5283], ["N", 0.0, 0.0, 0.5283], ["N", 0.1667, 0.3333, 0.5283], ["N", 0.3333, 0.6667, 0.5283], ["N", 0.3333, 0.1667, 0.5283], ["N", 0.5, 0.5, 0.5283], ["N", 0.6667, 0.8333, 0.5283], ["N", 0.5, 0.0, 0.5283], ["N", 0.6667, 0.3333, 0.5283], ["N", 0.8333, 0.6667, 0.5283], ["N", 0.8333, 0.1667, 0.5283], ["Ga", 0.0, 0.5, 0.4866], ["Ga", 0.1667, 0.8333, 0.4866], ["Ga", 0.0, 0.0, 0.4866], ["Ga", 0.1667, 0.3333, 0.4866], ["Ga", 0.3333, 0.6667, 0.4866], ["Ga", 0.3333, 0.1667, 0.4866], ["Ga", 0.5, 0.5, 0.4866], ["Ga", 0.6667, 0.8333, 0.4866], ["Ga", 0.5, 0.0, 0.4866], ["Ga", 0.6667, 0.3333, 0.4866], ["Ga", 0.8333, 0.6667, 0.4866], ["Ga", 0.8333, 0.1667, 0.4866], ["N", 0.1667, 0.6667, 0.473], ["N", 0.3333, 1.0, 0.473], ["N", 0.1667, 0.1667, 0.473], ["N", 0.3333, 0.5, 0.473], ["N", 0.5, 0.8333, 0.473], ["N", 0.5, 0.3333, 0.473], ["N", 0.6667, 0.6667, 0.473], ["N", 0.8333, 1.0, 0.473], ["N", 0.6667, 0.1667, 0.473], ["N", 0.8333, 0.5, 0.473], ["N", 0.0, 0.8333, 0.473], ["N", 1.0, 0.3333, 0.473], ["Ga", 0.1667, 0.6667, 0.4313], ["Ga", 0.3333, 1.0, 0.4313], ["Ga", 0.1667, 0.1667, 0.4313], ["Ga", 0.3333, 0.5, 0.4313], ["Ga", 0.5, 0.8333, 0.4313], ["Ga", 0.5, 0.3333, 0.4313], ["Ga", 0.6667, 0.6667, 0.4313], ["Ga", 0.8333, 1.0, 0.4313], ["Ga", 0.6667, 0.1667, 0.4313], ["Ga", 0.8333, 0.5, 0.4313], ["Ga", 0.0, 0.8333, 0.4313], ["Ga", 1.0, 0.3333, 0.4313], ["N", 0.0, 0.5, 0.4177], ["N", 0.1667, 0.8333, 0.4177], ["N", 0.0, 0.0, 0.4177], ["N", 0.1667, 0.3333, 0.4177], ["N", 0.3333, 0.6667, 0.4177], ["N", 0.3333, 0.1667, 0.4177], ["N", 0.5, 0.5, 0.4177], ["N", 0.6667, 0.8333, 0.4177], ["N", 0.5, 0.0, 0.4177], ["N", 0.6667, 0.3333, 0.4177], ["N", 0.8333, 0.6667, 0.4177], ["N", 0.8333, 0.1667, 0.4177], ["Ga", 0.0, 0.5, 0.3761], ["Ga", 0.1667, 0.8333, 0.3761], ["Ga", 0.0, 0.0, 0.3761], ["Ga", 0.1667, 0.3333, 0.3761], ["Ga", 0.3333, 0.6667, 0.3761], ["Ga", 0.3333, 0.1667, 0.3761], ["Ga", 0.5, 0.5, 0.3761], ["Ga", 0.6667, 0.8333, 0.3761], ["Ga", 0.5, 0.0, 0.3761], ["Ga", 0.6667, 0.3333, 0.3761], ["Ga", 0.8333, 0.6667, 0.3761], ["Ga", 0.8333, 0.1667, 0.3761], ["N", 0.1667, 0.6667, 0.3624], ["N", 0.3333, 1.0, 0.3624], ["N", 0.1667, 0.1667, 0.3624], ["N", 0.3333, 0.5, 0.3624], ["N", 0.5, 0.8333, 0.3624], ["N", 0.5, 0.3333, 0.3624], ["N", 0.6667, 0.6667, 0.3624], ["N", 0.8333, 1.0, 0.3624], ["N", 0.6667, 0.1667, 0.3624], ["N", 0.8333, 0.5, 0.3624], ["N", 0.0, 0.8333, 0.3624], ["N", 1.0, 0.3333, 0.3624], ["H", 0.3333, 1.0, 0.3407], ["H", 0.1667, 0.1667, 0.3407], ["H", 0.3333, 0.5, 0.3407], ["H", 0.5, 0.8333, 0.3407], ["H", 0.6667, 0.6667, 0.3407], ["H", 0.6667, 0.1667, 0.3407], ["H", 0.8333, 0.5, 0.3407], ["H", 0.0, 0.8333, 0.3407], ["H", 1.0, 0.3333, 0.3407], ["Ga", 0.0081, 0.505, 0.9981], ["Ga", 0.1723, 0.8405, 0.007], ["Ga", 0.9991, 0.0033, 0.0021], ["Ga", 0.1664, 0.3331, 0.0022], ["Ga", 0.3418, 0.6709, 0.009], ["Ga", 0.3298, 0.1663, 0.0003], ["Ga", 0.5126, 0.5059, 0.0003], ["Ga", 0.6633, 0.8358, 0.9976], ["Ga", 0.4889, 0.9941, 0.9992], ["Ga", 0.6694, 0.3299, 0.9954], ["Ga", 0.8399, 0.6682, 0.9965], ["Ga", 0.8366, 0.1707, 0.9961], ["N", 0.1719, 0.6711, 0.0144], ["N", 0.3348, 0.0056, 0.0165], ["N", 0.1664, 0.1681, 0.0156], ["N", 0.339, 0.5008, 0.0133], ["N", 0.5028, 0.8391, 0.016], ["N", 0.5042, 0.3344, 0.0121], ["N", 0.6763, 0.6735, 0.0128], ["N", 0.829, 0.001, 0.0132], ["N", 0.6641, 0.1621, 0.0112], ["N", 0.8368, 0.5002, 0.0112], ["N", 0.0019, 0.8351, 0.0134], ["N", 0.0012, 0.338, 0.0135], ["Ga", 0.1649, 0.6654, 0.057], ["Ga", 0.3355, 0.0023, 0.057], ["Ga", 0.1669, 0.1662, 0.0562], ["Ga", 0.3342, 0.4976, 0.0563], ["Ga", 0.5035, 0.8371, 0.0568], ["Ga", 0.5018, 0.3331, 0.0543], ["Ga", 0.669, 0.6687, 0.0544], ["Ga", 0.8316, 0.0007, 0.0545], ["Ga", 0.6673, 0.1668, 0.0536], ["Ga", 0.8327, 0.4995, 0.0536], ["Ga", 0.9978, 0.8331, 0.0558], ["Ga", 0.9985, 0.3329, 0.0549], ["N", 0.0, 0.5, 0.0689], ["N", 0.1667, 0.8333, 0.0689], ["N", 0.0, 0.0, 0.0689], ["N", 0.1667, 0.3333, 0.0689], ["N", 0.3333, 0.6667, 0.0689], ["N", 0.3333, 0.1667, 0.0689], ["N", 0.5, 0.5, 0.0689], ["N", 0.6667, 0.8333, 0.0689], ["N", 0.5, 0.0, 0.0689], ["N", 0.6667, 0.3333, 0.0689], ["N", 0.8333, 0.6667, 0.0689], ["N", 0.8333, 0.1667, 0.0689], ["Ga", 0.0, 0.5, 0.1106], ["Ga", 0.1667, 0.8333, 0.1106], ["Ga", 0.0, 0.0, 0.1106], ["Ga", 0.1667, 0.3333, 0.1106], ["Ga", 0.3333, 0.6667, 0.1106], ["Ga", 0.3333, 0.1667, 0.1106], ["Ga", 0.5, 0.5, 0.1106], ["Ga", 0.6667, 0.8333, 0.1106], ["Ga", 0.5, 0.0, 0.1106], ["Ga", 0.6667, 0.3333, 0.1106], ["Ga", 0.8333, 0.6667, 0.1106], ["Ga", 0.8333, 0.1667, 0.1106], ["N", 0.1667, 0.6667, 0.1242], ["N", 0.3333, 1.0, 0.1242], ["N", 0.1667, 0.1667, 0.1242], ["N", 0.3333, 0.5, 0.1242], ["N", 0.5, 0.8333, 0.1242], ["N", 0.5, 0.3333, 0.1242], ["N", 0.6667, 0.6667, 0.1242], ["N", 0.8333, 1.0, 0.1242], ["N", 0.6667, 0.1667, 0.1242], ["N", 0.8333, 0.5, 0.1242], ["N", 0.0, 0.8333, 0.1242], ["N", 1.0, 0.3333, 0.1242], ["Ga", 0.1667, 0.6667, 0.1658], ["Ga", 0.3333, 1.0, 0.1658], ["Ga", 0.1667, 0.1667, 0.1658], ["Ga", 0.3333, 0.5, 0.1658], ["Ga", 0.5, 0.8333, 0.1658], ["Ga", 0.5, 0.3333, 0.1658], ["Ga", 0.6667, 0.6667, 0.1658], ["Ga", 0.8333, 1.0, 0.1658], ["Ga", 0.6667, 0.1667, 0.1658], ["Ga", 0.8333, 0.5, 0.1658], ["Ga", 0.0, 0.8333, 0.1658], ["Ga", 1.0, 0.3333, 0.1658], ["N", 0.0, 0.5, 0.1795], ["N", 0.1667, 0.8333, 0.1795], ["N", 0.0, 0.0, 0.1795], ["N", 0.1667, 0.3333, 0.1795], ["N", 0.3333, 0.6667, 0.1795], ["N", 0.3333, 0.1667, 0.1795], ["N", 0.5, 0.5, 0.1795], ["N", 0.6667, 0.8333, 0.1795], ["N", 0.5, 0.0, 0.1795], ["N", 0.6667, 0.3333, 0.1795], ["N", 0.8333, 0.6667, 0.1795], ["N", 0.8333, 0.1667, 0.1795], ["Ga", 0.0, 0.5, 0.2211], ["Ga", 0.1667, 0.8333, 0.2211], ["Ga", 0.0, 0.0, 0.2211], ["Ga", 0.1667, 0.3333, 0.2211], ["Ga", 0.3333, 0.6667, 0.2211], ["Ga", 0.3333, 0.1667, 0.2211], ["Ga", 0.5, 0.5, 0.2211], ["Ga", 0.6667, 0.8333, 0.2211], ["Ga", 0.5, 0.0, 0.2211], ["Ga", 0.6667, 0.3333, 0.2211], ["Ga", 0.8333, 0.6667, 0.2211], ["Ga", 0.8333, 0.1667, 0.2211], ["N", 0.1667, 0.6667, 0.2347], ["N", 0.3333, 1.0, 0.2347], ["N", 0.1667, 0.1667, 0.2347], ["N", 0.3333, 0.5, 0.2347], ["N", 0.5, 0.8333, 0.2347], ["N", 0.5, 0.3333, 0.2347], ["N", 0.6667, 0.6667, 0.2347], ["N", 0.8333, 1.0, 0.2347], ["N", 0.6667, 0.1667, 0.2347], ["N", 0.8333, 0.5, 0.2347], ["N", 0.0, 0.8333, 0.2347], ["N", 1.0, 0.3333, 0.2347], ["H", 0.3333, 1.0, 0.2564], ["H", 0.1667, 0.1667, 0.2564], ["H", 0.3333, 0.5, 0.2564], ["H", 0.5, 0.8333, 0.2564], ["H", 0.6667, 0.6667, 0.2564], ["H", 0.6667, 0.1667, 0.2564], ["H", 0.8333, 0.5, 0.2564], ["H", 0.0, 0.8333, 0.2564], ["H", 1.0, 0.3333, 0.2564], ["N", 0.2944, 0.2284, 0.7298], ["La", 0.7335, 0.5708, 0.7158], ["Si", 0.8229, 0.0396, 0.8641], ["O", 0.0635, 0.0049, 0.6331], ["O", 0.2755, 0.7504, 0.7615], ["O", 0.0643, 0.0378, 0.8162], ["N", 0.6872, 0.274, 0.8636], ["O", 0.7512, 0.0948, 0.8398], ["O", 0.3091, 0.6082, 0.8655], ["N", 0.4801, 0.5308, 0.7297], ["N", 0.51, 0.402, 0.6854], ["Si", 0.6498, 0.169, 0.8363], ["O", 0.6887, 0.7125, 0.9168], ["Si", 0.9198, 0.4458, 0.7388], ["O", 0.5646, 0.6485, 0.8288], ["O", 0.5328, 0.5222, 0.9605], ["O", 0.0311, 0.4256, 0.716], ["O", 0.0191, 0.3457, 0.6667], ["O", 0.2616, 0.3414, 0.8817], ["Si", 0.0826, 0.044, 0.8506], ["La", 0.9054, 0.9551, 0.6647], ["O", 0.3241, 0.6337, 0.6379], ["N", 0.4111, 0.9406, 0.9617], ["O", 0.3674, 0.7611, 0.6983], ["La", 0.3013, 0.9362, 0.88], ["Si", 0.4456, 0.8199, 0.7673], ["N", 0.2591, 0.4224, 0.6966], ["Si", 0.088, 0.2637, 0.8898], ["N", 0.0736, 0.1606, 0.9171], ["Si", 0.6654, 0.409, 0.8684], ["O", 0.6923, 0.3166, 0.9567], ["O", 0.719, 0.7323, 0.756], ["O", 0.2567, 0.1332, 0.858], ["Si", 0.4909, 0.922, 0.7069], ["O", 0.0738, 0.5108, 0.8391], ["N", 0.6734, 0.3824, 0.6388], ["La", 0.781, 0.2731, 0.6758], ["Si", 0.3323, 0.0213, 0.9443], ["O", 0.7843, 0.8857, 0.8525], ["N", 0.6375, 0.9695, 0.6861], ["O", 0.8649, 0.5391, 0.6789], ["O", 0.1218, 0.6678, 0.886], ["O", 0.4697, 0.8952, 0.7987], ["O", 0.8365, 0.0467, 0.7782], ["La", 0.1505, 0.6157, 0.6659], ["O", 0.1605, 0.3071, 0.9633], ["O", 0.9332, 0.7371, 0.8026], ["O", 0.3469, 0.0442, 0.7874], ["O", 0.9788, 0.4304, 0.7694], ["Si", 0.3832, 0.38, 0.7099], ["N", 0.8694, 0.186, 0.9557], ["La", 0.2909, 0.0154, 0.6647], ["O", 0.1856, 0.3771, 0.7859], ["Si", 0.014, 0.1717, 0.9494], ["Si", 0.5706, 0.667, 0.9422], ["O", 0.7467, 0.7674, 0.6946], ["O", 0.9857, 0.0178, 0.9631], ["O", 0.6455, 0.8379, 0.6371], ["Si", 0.3564, 0.3059, 0.8607], ["O", 0.7448, 0.0117, 0.894], ["O", 0.066, 0.5479, 0.9603], ["La", 0.2613, 0.2167, 0.785], ["Si", 0.1274, 0.0974, 0.7209], ["La", 0.0919, 0.8072, 0.7677], ["O", 0.6775, 0.4929, 0.8375], ["Si", 0.5528, 0.4986, 0.8185], ["O", 0.4773, 0.051, 0.8382], ["O", 0.8799, 0.689, 0.9582], ["N", 0.3866, 0.3743, 0.8285], ["N", 0.7927, 0.1183, 0.64], ["N", 0.5943, 0.8088, 0.9601], ["O", 0.1772, 0.806, 0.6385], ["O", 0.507, 0.5015, 0.6347], ["N", 0.548, 0.9371, 0.7422], ["O", 0.0669, 0.0033, 0.7505], ["La", 0.9444, 0.8542, 0.9257], ["N", 0.3044, 0.1367, 0.9616], ["La", 0.5635, 0.1711, 0.7534], ["Si", 0.5102, 0.3655, 0.6499], ["O", 0.5012, 0.3619, 0.8797], ["La", 0.9634, 0.6598, 0.8458], ["La", 0.3507, 0.3201, 0.932], ["O", 0.1928, 0.8874, 0.9282], ["La", 0.2891, 0.7084, 0.9366], ["N", 0.0047, 0.1442, 0.8613], ["La", 0.2488, 0.5293, 0.7437], ["La", 0.3132, 0.5696, 0.8175], ["Si", 0.5538, 0.6019, 0.7615], ["La", 0.9311, 0.258, 0.8015], ["O", 0.953, 0.5077, 0.6326], ["N", 0.7538, 0.3344, 0.7289], ["N", 0.3797, 0.2127, 0.6377], ["Si", 0.3736, 0.9562, 0.812], ["O", 0.0428, 0.8976, 0.8671], ["Si", 0.8291, 0.5366, 0.6454], ["N", 0.5543, 0.4784, 0.7829], ["O", 0.4288, 0.1045, 0.9159], ["O", 0.5011, 0.9839, 0.6375], ["Si", 0.0828, 0.3205, 0.6955], ["La", 0.5569, 0.7433, 0.8804], ["La", 0.8004, 0.8494, 0.804], ["O", 0.4466, 0.0427, 0.7053], ["O", 0.794, 0.5291, 0.8868], ["La", 0.7816, 0.9548, 0.7325], ["O", 0.2301, 0.8375, 0.8259], ["N", 0.012, 0.1549, 0.7088], ["Si", 0.1398, 0.5391, 0.8722], ["N", 0.4628, 0.6793, 0.7737], ["O", 0.8363, 0.6776, 0.6341], ["O", 0.6833, 0.2173, 0.8028], ["O", 0.9605, 0.6119, 0.7369], ["O", 0.4426, 0.8575, 0.9013], ["La", 0.6314, 0.0522, 0.9327], ["Si", 0.6384, 0.9784, 0.6495], ["La", 0.5007, 0.6484, 0.6725], ["O", 0.4238, 0.601, 0.9228], ["O", 0.1088, 0.9873, 0.6955], ["N", 0.0583, 0.3987, 0.8938], ["La", 0.8828, 0.4394, 0.9292]]}, "structure_after_r2scan": {"lattice_angstrom": [[9.567, 5.524, 0.0], [-9.567, 5.524, 0.0], [0.0, 0.0, 46.984]], "sites_fractional": [["Ga", 0.9924, 0.4987, 0.5946], ["Ga", 0.1627, 0.8259, 0.5993], ["Ga", 0.0083, 0.9992, 0.5966], ["Ga", 0.1653, 0.3331, 0.5912], ["Ga", 0.3314, 0.6636, 0.5992], ["Ga", 0.3389, 0.1743, 0.5989], ["Ga", 0.5003, 0.4997, 0.5959], ["Ga", 0.6632, 0.833, 0.5968], ["Ga", 0.4952, 0.9989, 0.5975], ["Ga", 0.6637, 0.3351, 0.5982], ["Ga", 0.8324, 0.6708, 0.5944], ["Ga", 0.8255, 0.1577, 0.601], ["N", 0.1655, 0.6619, 0.5837], ["N", 0.3281, 0.9988, 0.585], ["N", 0.1703, 0.1695, 0.583], ["N", 0.3329, 0.4998, 0.5832], ["N", 0.4956, 0.8312, 0.5838], ["N", 0.5018, 0.3361, 0.5822], ["N", 0.6639, 0.669, 0.5831], ["N", 0.836, 0.9975, 0.5844], ["N", 0.6645, 0.1673, 0.5846], ["N", 0.8278, 0.4999, 0.5818], ["N", 0.003, 0.8316, 0.5826], ["N", 0.9935, 0.3279, 0.5851], ["Ga", 0.1675, 0.6673, 0.5423], ["Ga", 0.3324, 0.9997, 0.543], ["Ga", 0.1678, 0.1658, 0.5413], ["Ga", 0.3348, 0.5018, 0.5414], ["Ga", 0.4991, 0.8331, 0.5423], ["Ga", 0.5006, 0.3333, 0.5417], ["Ga", 0.6664, 0.6674, 0.5416], ["Ga", 0.8338, 0.9998, 0.5427], ["Ga", 0.6662, 0.1671, 0.5428], ["Ga", 0.8313, 0.4994, 0.5412], ["Ga", 0.0013, 0.8331, 0.5416], ["Ga", 0.9971, 0.3317, 0.5418], ["N", 0.0, 0.5, 0.5283], ["N", 0.1667, 0.8333, 0.5283], ["N", 0.0, 0.0, 0.5283], ["N", 0.1667, 0.3333, 0.5283], ["N", 0.3333, 0.6667, 0.5283], ["N", 0.3333, 0.1667, 0.5283], ["N", 0.5, 0.5, 0.5283], ["N", 0.6667, 0.8333, 0.5283], ["N", 0.5, 0.0, 0.5283], ["N", 0.6667, 0.3333, 0.5283], ["N", 0.8333, 0.6667, 0.5283], ["N", 0.8333, 0.1667, 0.5283], ["Ga", 0.0, 0.5, 0.4866], ["Ga", 0.1667, 0.8333, 0.4866], ["Ga", 0.0, 0.0, 0.4866], ["Ga", 0.1667, 0.3333, 0.4866], ["Ga", 0.3333, 0.6667, 0.4866], ["Ga", 0.3333, 0.1667, 0.4866], ["Ga", 0.5, 0.5, 0.4866], ["Ga", 0.6667, 0.8333, 0.4866], ["Ga", 0.5, 0.0, 0.4866], ["Ga", 0.6667, 0.3333, 0.4866], ["Ga", 0.8333, 0.6667, 0.4866], ["Ga", 0.8333, 0.1667, 0.4866], ["N", 0.1667, 0.6667, 0.473], ["N", 0.3333, 1.0, 0.473], ["N", 0.1667, 0.1667, 0.473], ["N", 0.3333, 0.5, 0.473], ["N", 0.5, 0.8333, 0.473], ["N", 0.5, 0.3333, 0.473], ["N", 0.6667, 0.6667, 0.473], ["N", 0.8333, 1.0, 0.473], ["N", 0.6667, 0.1667, 0.473], ["N", 0.8333, 0.5, 0.473], ["N", 0.0, 0.8333, 0.473], ["N", 1.0, 0.3333, 0.473], ["Ga", 0.1667, 0.6667, 0.4313], ["Ga", 0.3333, 1.0, 0.4313], ["Ga", 0.1667, 0.1667, 0.4313], ["Ga", 0.3333, 0.5, 0.4313], ["Ga", 0.5, 0.8333, 0.4313], ["Ga", 0.5, 0.3333, 0.4313], ["Ga", 0.6667, 0.6667, 0.4313], ["Ga", 0.8333, 1.0, 0.4313], ["Ga", 0.6667, 0.1667, 0.4313], ["Ga", 0.8333, 0.5, 0.4313], ["Ga", 0.0, 0.8333, 0.4313], ["Ga", 1.0, 0.3333, 0.4313], ["N", 0.0, 0.5, 0.4177], ["N", 0.1667, 0.8333, 0.4177], ["N", 0.0, 0.0, 0.4177], ["N", 0.1667, 0.3333, 0.4177], ["N", 0.3333, 0.6667, 0.4177], ["N", 0.3333, 0.1667, 0.4177], ["N", 0.5, 0.5, 0.4177], ["N", 0.6667, 0.8333, 0.4177], ["N", 0.5, 0.0, 0.4177], ["N", 0.6667, 0.3333, 0.4177], ["N", 0.8333, 0.6667, 0.4177], ["N", 0.8333, 0.1667, 0.4177], ["Ga", 0.0, 0.5, 0.3761], ["Ga", 0.1667, 0.8333, 0.3761], ["Ga", 0.0, 0.0, 0.3761], ["Ga", 0.1667, 0.3333, 0.3761], ["Ga", 0.3333, 0.6667, 0.3761], ["Ga", 0.3333, 0.1667, 0.3761], ["Ga", 0.5, 0.5, 0.3761], ["Ga", 0.6667, 0.8333, 0.3761], ["Ga", 0.5, 0.0, 0.3761], ["Ga", 0.6667, 0.3333, 0.3761], ["Ga", 0.8333, 0.6667, 0.3761], ["Ga", 0.8333, 0.1667, 0.3761], ["N", 0.1667, 0.6667, 0.3624], ["N", 0.3333, 1.0, 0.3624], ["N", 0.1667, 0.1667, 0.3624], ["N", 0.3333, 0.5, 0.3624], ["N", 0.5, 0.8333, 0.3624], ["N", 0.5, 0.3333, 0.3624], ["N", 0.6667, 0.6667, 0.3624], ["N", 0.8333, 1.0, 0.3624], ["N", 0.6667, 0.1667, 0.3624], ["N", 0.8333, 0.5, 0.3624], ["N", 0.0, 0.8333, 0.3624], ["N", 1.0, 0.3333, 0.3624], ["H", 0.3333, 1.0, 0.3407], ["H", 0.1667, 0.1667, 0.3407], ["H", 0.3333, 0.5, 0.3407], ["H", 0.5, 0.8333, 0.3407], ["H", 0.6667, 0.6667, 0.3407], ["H", 0.6667, 0.1667, 0.3407], ["H", 0.8333, 0.5, 0.3407], ["H", 0.0, 0.8333, 0.3407], ["H", 1.0, 0.3333, 0.3407], ["Ga", 0.012, 0.5056, 0.9983], ["Ga", 0.1729, 0.837, 0.0064], ["Ga", 0.9967, 0.0006, 0.002], ["Ga", 0.1637, 0.3308, 0.0022], ["Ga", 0.3621, 0.6762, 0.0017], ["Ga", 0.3261, 0.1624, 0.0006], ["Ga", 0.5065, 0.4981, 0.0004], ["Ga", 0.6517, 0.8282, 0.9999], ["Ga", 0.4896, 0.9957, 0.9989], ["Ga", 0.6688, 0.3295, 0.9953], ["Ga", 0.8395, 0.6658, 0.9963], ["Ga", 0.831, 0.1677, 0.996], ["N", 0.1816, 0.6713, 0.0128], ["N", 0.3337, 0.0036, 0.0163], ["N", 0.1628, 0.1654, 0.0157], ["N", 0.3368, 0.497, 0.0135], ["N", 0.5032, 0.8458, 0.0176], ["N", 0.5027, 0.33, 0.0123], ["N", 0.6734, 0.6681, 0.0124], ["N", 0.8248, 0.9964, 0.0129], ["N", 0.6636, 0.1637, 0.0114], ["N", 0.8382, 0.4994, 0.0111], ["N", 0.0016, 0.8328, 0.0131], ["N", 0.9982, 0.335, 0.0135], ["Ga", 0.1685, 0.6655, 0.0555], ["Ga", 0.3356, 0.0019, 0.0567], ["Ga", 0.1666, 0.1664, 0.0561], ["Ga", 0.3339, 0.4992, 0.0554], ["Ga", 0.501, 0.8359, 0.0571], ["Ga", 0.5015, 0.3327, 0.0543], ["Ga", 0.6685, 0.6677, 0.0544], ["Ga", 0.8306, 0.0001, 0.0544], ["Ga", 0.6665, 0.1662, 0.0535], ["Ga", 0.833, 0.4992, 0.0535], ["Ga", 0.9983, 0.8329, 0.0555], ["Ga", 0.9984, 0.3327, 0.0547], ["N", 0.0, 0.5, 0.0689], ["N", 0.1667, 0.8333, 0.0689], ["N", 0.0, 0.0, 0.0689], ["N", 0.1667, 0.3333, 0.0689], ["N", 0.3333, 0.6667, 0.0689], ["N", 0.3333, 0.1667, 0.0689], ["N", 0.5, 0.5, 0.0689], ["N", 0.6667, 0.8333, 0.0689], ["N", 0.5, 0.0, 0.0689], ["N", 0.6667, 0.3333, 0.0689], ["N", 0.8333, 0.6667, 0.0689], ["N", 0.8333, 0.1667, 0.0689], ["Ga", 0.0, 0.5, 0.1106], ["Ga", 0.1667, 0.8333, 0.1106], ["Ga", 0.0, 0.0, 0.1106], ["Ga", 0.1667, 0.3333, 0.1106], ["Ga", 0.3333, 0.6667, 0.1106], ["Ga", 0.3333, 0.1667, 0.1106], ["Ga", 0.5, 0.5, 0.1106], ["Ga", 0.6667, 0.8333, 0.1106], ["Ga", 0.5, 0.0, 0.1106], ["Ga", 0.6667, 0.3333, 0.1106], ["Ga", 0.8333, 0.6667, 0.1106], ["Ga", 0.8333, 0.1667, 0.1106], ["N", 0.1667, 0.6667, 0.1242], ["N", 0.3333, 1.0, 0.1242], ["N", 0.1667, 0.1667, 0.1242], ["N", 0.3333, 0.5, 0.1242], ["N", 0.5, 0.8333, 0.1242], ["N", 0.5, 0.3333, 0.1242], ["N", 0.6667, 0.6667, 0.1242], ["N", 0.8333, 1.0, 0.1242], ["N", 0.6667, 0.1667, 0.1242], ["N", 0.8333, 0.5, 0.1242], ["N", 0.0, 0.8333, 0.1242], ["N", 1.0, 0.3333, 0.1242], ["Ga", 0.1667, 0.6667, 0.1658], ["Ga", 0.3333, 1.0, 0.1658], ["Ga", 0.1667, 0.1667, 0.1658], ["Ga", 0.3333, 0.5, 0.1658], ["Ga", 0.5, 0.8333, 0.1658], ["Ga", 0.5, 0.3333, 0.1658], ["Ga", 0.6667, 0.6667, 0.1658], ["Ga", 0.8333, 1.0, 0.1658], ["Ga", 0.6667, 0.1667, 0.1658], ["Ga", 0.8333, 0.5, 0.1658], ["Ga", 0.0, 0.8333, 0.1658], ["Ga", 1.0, 0.3333, 0.1658], ["N", 0.0, 0.5, 0.1795], ["N", 0.1667, 0.8333, 0.1795], ["N", 0.0, 0.0, 0.1795], ["N", 0.1667, 0.3333, 0.1795], ["N", 0.3333, 0.6667, 0.1795], ["N", 0.3333, 0.1667, 0.1795], ["N", 0.5, 0.5, 0.1795], ["N", 0.6667, 0.8333, 0.1795], ["N", 0.5, 0.0, 0.1795], ["N", 0.6667, 0.3333, 0.1795], ["N", 0.8333, 0.6667, 0.1795], ["N", 0.8333, 0.1667, 0.1795], ["Ga", 0.0, 0.5, 0.2211], ["Ga", 0.1667, 0.8333, 0.2211], ["Ga", 0.0, 0.0, 0.2211], ["Ga", 0.1667, 0.3333, 0.2211], ["Ga", 0.3333, 0.6667, 0.2211], ["Ga", 0.3333, 0.1667, 0.2211], ["Ga", 0.5, 0.5, 0.2211], ["Ga", 0.6667, 0.8333, 0.2211], ["Ga", 0.5, 0.0, 0.2211], ["Ga", 0.6667, 0.3333, 0.2211], ["Ga", 0.8333, 0.6667, 0.2211], ["Ga", 0.8333, 0.1667, 0.2211], ["N", 0.1667, 0.6667, 0.2347], ["N", 0.3333, 1.0, 0.2347], ["N", 0.1667, 0.1667, 0.2347], ["N", 0.3333, 0.5, 0.2347], ["N", 0.5, 0.8333, 0.2347], ["N", 0.5, 0.3333, 0.2347], ["N", 0.6667, 0.6667, 0.2347], ["N", 0.8333, 1.0, 0.2347], ["N", 0.6667, 0.1667, 0.2347], ["N", 0.8333, 0.5, 0.2347], ["N", 0.0, 0.8333, 0.2347], ["N", 1.0, 0.3333, 0.2347], ["H", 0.3333, 1.0, 0.2564], ["H", 0.1667, 0.1667, 0.2564], ["H", 0.3333, 0.5, 0.2564], ["H", 0.5, 0.8333, 0.2564], ["H", 0.6667, 0.6667, 0.2564], ["H", 0.6667, 0.1667, 0.2564], ["H", 0.8333, 0.5, 0.2564], ["H", 0.0, 0.8333, 0.2564], ["H", 1.0, 0.3333, 0.2564], ["N", 0.2942, 0.2203, 0.7304], ["La", 0.7317, 0.5719, 0.7162], ["Si", 0.8109, 0.0282, 0.8655], ["O", 0.0567, 0.0011, 0.6338], ["O", 0.2603, 0.739, 0.7614], ["O", 0.0557, 0.0228, 0.8172], ["N", 0.6663, 0.2569, 0.8707], ["O", 0.7374, 0.0864, 0.8427], ["O", 0.2965, 0.6024, 0.8665], ["N", 0.481, 0.524, 0.7296], ["N", 0.5068, 0.3917, 0.686], ["Si", 0.6423, 0.1672, 0.8406], ["O", 0.6716, 0.7297, 0.9253], ["Si", 0.9095, 0.4337, 0.7375], ["O", 0.5559, 0.6359, 0.8302], ["O", 0.516, 0.4956, 0.9603], ["O", 0.0198, 0.4203, 0.7127], ["O", 0.0242, 0.3325, 0.6647], ["O", 0.2445, 0.3321, 0.8816], ["Si", 0.0707, 0.0326, 0.8516], ["La", 0.8999, 0.9561, 0.666], ["O", 0.3197, 0.6265, 0.6376], ["N", 0.4197, 0.9511, 0.9606], ["O", 0.3607, 0.7548, 0.6967], ["La", 0.2842, 0.9232, 0.8795], ["Si", 0.4311, 0.8109, 0.767], ["N", 0.2571, 0.4168, 0.6976], ["Si", 0.0719, 0.2538, 0.8898], ["N", 0.0589, 0.1508, 0.9173], ["Si", 0.6482, 0.3976, 0.871], ["O", 0.6863, 0.3189, 0.956], ["O", 0.7087, 0.7305, 0.7569], ["O", 0.2442, 0.1231, 0.8596], ["Si", 0.4821, 0.9142, 0.7062], ["O", 0.0621, 0.5041, 0.8391], ["N", 0.6721, 0.3783, 0.6391], ["La", 0.7873, 0.2724, 0.676], ["Si", 0.3226, 0.0157, 0.9445], ["O", 0.7678, 0.8725, 0.8543], ["N", 0.632, 0.9683, 0.6861], ["O", 0.8651, 0.5386, 0.679], ["O", 0.1049, 0.6569, 0.8863], ["O", 0.4571, 0.8825, 0.799], ["O", 0.8258, 0.0367, 0.7802], ["La", 0.1485, 0.6091, 0.6662], ["O", 0.1455, 0.297, 0.9635], ["O", 0.9163, 0.7223, 0.8039], ["O", 0.3485, 0.0436, 0.7865], ["O", 0.9753, 0.4103, 0.7662], ["Si", 0.3809, 0.374, 0.7105], ["N", 0.8529, 0.176, 0.9555], ["La", 0.2772, 0.0078, 0.6633], ["O", 0.1772, 0.3685, 0.7875], ["Si", 0.9988, 0.1638, 0.9493], ["Si", 0.5336, 0.6384, 0.945], ["O", 0.7409, 0.764, 0.6942], ["O", 0.9712, 0.0095, 0.9633], ["O", 0.6409, 0.8345, 0.6372], ["Si", 0.3419, 0.2964, 0.8616], ["O", 0.7382, 0.0047, 0.8959], ["O", 0.0639, 0.5471, 0.9602], ["La", 0.2489, 0.2055, 0.7872], ["Si", 0.1241, 0.0915, 0.7218], ["La", 0.0816, 0.7987, 0.7701], ["O", 0.6619, 0.4706, 0.8386], ["Si", 0.542, 0.4852, 0.8193], ["O", 0.4695, 0.0463, 0.8388], ["O", 0.8758, 0.6801, 0.9576], ["N", 0.3749, 0.3622, 0.8292], ["N", 0.7868, 0.1138, 0.6397], ["N", 0.5051, 0.736, 0.9692], ["O", 0.1711, 0.7989, 0.638], ["O", 0.5061, 0.4973, 0.6353], ["N", 0.5317, 0.9299, 0.7417], ["O", 0.064, 0.9964, 0.7512], ["La", 0.9334, 0.8521, 0.9262], ["N", 0.2871, 0.1237, 0.9625], ["La", 0.5229, 0.17, 0.7454], ["Si", 0.5086, 0.3601, 0.6504], ["O", 0.4851, 0.3573, 0.8813], ["La", 0.9445, 0.6454, 0.8467], ["La", 0.3305, 0.3019, 0.9314], ["O", 0.1848, 0.8762, 0.9295], ["La", 0.2871, 0.7119, 0.9379], ["N", 0.9911, 0.1312, 0.8617], ["La", 0.2305, 0.5111, 0.7454], ["La", 0.3085, 0.5621, 0.8183], ["Si", 0.5442, 0.5954, 0.7619], ["La", 0.9136, 0.252, 0.8031], ["O", 0.9504, 0.5008, 0.6329], ["N", 0.7426, 0.3222, 0.7275], ["N", 0.3774, 0.209, 0.6375], ["Si", 0.3702, 0.9543, 0.8118], ["O", 0.0295, 0.8866, 0.8686], ["Si", 0.8274, 0.5322, 0.6456], ["N", 0.5431, 0.4724, 0.7837], ["O", 0.4061, 0.1022, 0.9151], ["O", 0.4951, 0.9785, 0.6371], ["Si", 0.0826, 0.3138, 0.6948], ["La", 0.5451, 0.7371, 0.8828], ["La", 0.7855, 0.837, 0.8056], ["O", 0.4305, 0.0303, 0.7031], ["O", 0.7749, 0.5273, 0.8882], ["La", 0.7726, 0.956, 0.7345], ["O", 0.2218, 0.8392, 0.8251], ["N", 0.0101, 0.1517, 0.7101], ["Si", 0.1258, 0.5296, 0.8725], ["N", 0.4472, 0.6686, 0.7731], ["O", 0.8353, 0.6731, 0.634], ["O", 0.6928, 0.236, 0.8093], ["O", 0.9479, 0.599, 0.7383], ["O", 0.4369, 0.8579, 0.9007], ["La", 0.6246, 0.0851, 0.927], ["Si", 0.6326, 0.9749, 0.6495], ["La", 0.4973, 0.644, 0.6734], ["O", 0.4034, 0.5787, 0.9221], ["O", 0.1031, 0.9819, 0.696], ["N", 0.0397, 0.3872, 0.8934], ["La", 0.8816, 0.454, 0.9295]]}, "definitions": "The barrier for holes is the channel's valence edge less the insulator's, and that for electrons is the insulator's conduction edge less the channel's. By our own rule, the glass's valence edge passes over one filled level for every 20 anions, which in oxides usually puts it 0.2 to 0.7 eV under the highest, and with nitrogen can put it further. Its conduction edge passes over up to as many empty levels that are spread over fewer than ten atoms.", "run_times": ["r²SCAN and HSE06 on the channel's crystal (4 atoms): 11 s on 16 vCPUs (Intel Xeon).", "melt, quench and vibrations of the glass with PET-MAD, 6 runs (106 atoms): 1,313 to 2,566 s each on 4 vCPUs (AMD EPYC, Intel Xeon).", "r²SCAN relaxation of the glass in the DFT code, 6 runs (106 atoms): 269 to 445 s each on 16 vCPUs (AMD EPYC, Intel Xeon).", "levels of the glass in the DFT code, once with HSE06 and twice with dielectric-dependent PBE0, 6 runs (106 atoms): 243 to 500 s each on 16 vCPUs (AMD EPYC, Intel Xeon).", "melt and quench of the insulator on the channel with PET-MAD, 10 runs (287 atoms): 1,179 to 2,441 s each on 16 vCPUs (AMD EPYC).", "r²SCAN relaxation of the stack in the DFT code, 10 runs (377 atoms): 474 to 2,913 s each on 16 vCPUs (AMD EPYC, Intel Xeon)."]}